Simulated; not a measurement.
{"formula": "NbCo4Al5", "space_group": "P4/mmm", "property": "relaxed structure and formation energy", "method": {"name": "r²SCAN", "program": "dft", "known_error": "On magnetic metals in our tests, it missed measured formation enthalpies by 0.08 eV per atom and volumes by 2% on average. Its competing phases and elements may have used any of our builds. Put on one zero, their energies agreed within 0.13 meV per atom in nine of ten, but about one magnetic run in fifty ended in another state."}, "notes": ["A learned potential took the relaxation's first steps, and DFT finished it. No distortion of lower symmetry was looked for, except any that an order of spins or orbitals brings, so the crystal may be unstable against one.", "The hull is built from a list of measured and predicted phases of these elements, in the same method. Most of those were relaxed by a learned potential and then loosely by DFT, which in a few left the potential's cell as it was.", "In our tests the cohesive energies of 22 transition metals missed by 0.4 eV per atom on average, and a compound carries its elements' errors in proportion.", "The states at the Fermi level are averaged over about 0.1 eV.", "A label such as Co1 counts that element's sites, in the structure's order.", "The formation energy is relative to bcc Nb, ferromagnetic fcc Co (lower in r²SCAN than its usual form) and fcc Al.", "Our list of phases has no other structure of this formula, so none was compared.", "r²SCAN puts the magnetic metals Cr, Fe and Co too low in energy beside many of their compounds, so one that has been made can seem unstable, most of all where that element is among its competing phases. In our tests, the formation energies of CoSb, Co₂P, Zr₂Co, HfCo₂, FeGe, FeSi and Cr₃Si lay about 0.1 to 0.2 eV per atom above measured ones, but those of Pt's alloys with Cr or Fe (CrPt₃, FePt, FePt₃ and Fe₃Pt) lay about as far below.", "r²SCAN can give a metal moments that are too large, or that the real one lacks, and can choose the wrong order."], "caution": "Some of these results are doubtful; see the notes after them.", "values": {"formation_energy_eV_per_atom": -0.502, "energy_above_hull_meV_per_atom": 16, "cohesive_energy_eV_per_atom": 4.83, "band_gap_eV": 0.0, "states_at_fermi_level_per_eV_per_atom": 0.32, "unenhanced_sommerfeld_coefficient_mJ_per_K2_per_mol_of_atoms": 0.76, "density_g_per_cm3": 6.2, "volume_Å3_per_atom": 12.41, "magnetic_order": "antiferromagnetic", "kind_of_order_is_decided_in_this_method": true, "net_moment_μB_per_formula_unit": 0.0, "dimensions_of_bonding": 3, "is_polar": false, "nearest_neighbours_Å": {"Co–Al": 2.44, "Nb–Nb": 2.84}, "neighbours": {"Nb": "4 Nb at 2.84 Å and 8 Al at 2.86 Å [cuboctahedron]", "Co1": "8 Al (4 at 2.44 and 4 at 2.47 Å) and 5 Co at 2.84 Å", "Co2": "8 Al at 2.46 Å and 6 Co (1 at 2.83 and 5 at 2.84 Å)", "Al1": "8 Co at 2.46 Å and 6 Al (2 at 2.83 and 4 at 2.84 Å)", "Al2": "4 Co at 2.44 Å, 5 Al (1 at 2.81 and 4 at 2.84 Å) and 4 Nb at 2.86 Å", "Al3": "8 Co (4 at 2.46 and 4 at 2.47 Å) and 6 Al (1 at 2.81, 1 at 2.83 and 4 at 2.84 Å)"}, "shortest_distances_of_other_pairs_Å": {"Nb–Co": 3.42}, "lowest_mixture_of_other_formulas": [{"formula": "CoAl", "space_group": "Pm-3m", "share_of_atoms": 0.7, "formation_energy_eV_per_atom": -0.537, "structure_is_from": "the Materials Project"}, {"formula": "Nb2CoAl3", "space_group": "P6_3/mmc", "share_of_atoms": 0.3, "formation_energy_eV_per_atom": -0.472, "structure_is_by_analogy": true}], "energy_above_that_mixture_meV_per_atom": 16}, "structure": {"cell": {"a": 2.842, "c": 15.365}, "sites": [["Nb", "1a", 0, 0, 0], ["Co", "2g", 0, 0, 0.2228], ["Co", "2g", 0, 0, 0.4079], ["Al", "1d", 0.5, 0.5, 0.5], ["Al", "2h", 0.5, 0.5, 0.1329], ["Al", "2h", 0.5, 0.5, 0.3159]], "relaxed_in": "r²SCAN", "before_relaxation": {"source": "a calculated one from the Alexandria database", "space_group": "P4/mmm", "cell": {"a": 2.856, "c": 15.479}, "sites": [["Nb", "1a", 0, 0, 0], ["Co", "2g", 0, 0, 0.2229], ["Co", "2g", 0, 0, 0.4079], ["Al", "1d", 0.5, 0.5, 0.5], ["Al", "2h", 0.5, 0.5, 0.1318], ["Al", "2h", 0.5, 0.5, 0.3152]]}}, "notes_on_the_results": {"notes": ["The relaxed crystal is itself among the listed phases, one from Alexandria.", "In its magnetic order, a distortion strains the crystal by up to 0.8%, which is averaged out in the structure that is given."]}, "run_times": {"relaxation_and_ground_state": ["The learned potential PET-OMat, first guess at the structure, which DFT may not use (10 atoms): 9 s on 4 vCPUs (AMD EPYC).", "r²SCAN single point, 13 runs: from 7 s (10 atoms, 288 k-points, light settings) to 50 s (10 atoms, 288 k-points, spin-polarised, light settings) on 4 vCPUs (AMD EPYC), summing to 5.8 min.", "r²SCAN single point, 15 runs (spin-polarised): from 11 s (20 atoms, 144 k-points, light settings) to 38 s (20 atoms, 392 k-points) on 16 vCPUs (AMD EPYC), summing to 3.9 min.", "r²SCAN relaxation, 4 runs (spin-polarised): from 12 s (10 atoms, 324 k-points, 5 steps) to 26 s (20 atoms, 243 k-points, 5 steps) on 16 vCPUs (AMD EPYC), summing to 87 s.", "r²SCAN single point, 5 runs (20 atoms, 144 k-points, spin-polarised, light settings): 1.8 to 4.8 min each on 4 vCPUs (AMD EPYC), summing to 18 min.", "r²SCAN single point (20 atoms, 144 k-points, spin-polarised, light settings): 3.8 min on 16 vCPUs (AMD EPYC).", "r²SCAN single point with band energies (20 atoms, 392 k-points, bands at 184 k-points, spin-polarised): 56 s on 16 vCPUs (AMD EPYC).", "Together these used 4.3 vCPU-hours."]}}